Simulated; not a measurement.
{"formula": "Nb3Ir", "space_group": "Pm-3n", "property": "sound speeds, the Debye temperature, and rough estimates of the thermal conductivity", "method": {"name": "Christoffel's equation for sound, starting from the crystal as relaxed in rVV10", "program": "VASP 6.6.1", "run_in": "rVV10", "by_quantity": ["Debye temperature, longitudinal speed of sound, transverse speed of sound: rVV10, from the elastic constants"], "in_general": "The elastic constants, from strained cells in the ground state's own method, give the speeds and the Debye temperature. Cahill's model gives the conductivity of a glass, and Slack's formula a rough one for the crystal, with no scattering calculated and the anharmonicity guessed from Poisson's ratio. In our test on 51 measured crystals, with r²SCAN's elastic constants, Slack's was typically off by a factor of 2.6, either way. The ground state's own program gives the stresses. Our own scripts fit the elastic constants to them, and apply the published formulas."}, "structure": {"cell": {"a": 5.205}, "sites": [["Nb", "6c", 0.25, 0, 0.5], ["Ir", "2a", 0, 0, 0]], "relaxed_in": "rVV10", "starting_structure": "a measured one from the Crystallography Open Database"}, "values": {"longitudinal_sound_speed_of_a_polycrystal_in_km/s": 5.62, "shear_sound_speed_of_a_polycrystal_in_km/s": 3.02, "Debye_mean_of_the_sound_speeds_in_km/s": 3.34, "highest_sound_speed_in_any_direction_in_km/s": 6.13, "lowest_sound_speed_in_any_direction_in_km/s": 2.63, "acoustic_impedance_of_a_polycrystal_in_MRayl": 62.3, "Debye_temperature_from_the_elastic_constants_in_K": 382, "least_lattice_thermal_conductivity_at_300_K_by_Cahill's_model_in_W/(m_K)": 0.86, "lattice_thermal_conductivity_at_300_K_by_Slack's_formula_in_W/(m_K)": null}, "notes_on_the_results": {"notes": ["Sound, from the elastic constants by VASP's rVV10: in a polycrystal 5.62 km/s lengthwise and 3.02 in shear, from a bulk modulus of 215 GPa, a shear modulus of 101 GPa and a density of 11.09 g/cm³. Its acoustic impedance is 62.3 MRayl.", "The three waves' speeds in km/s are 6.13, 2.63 and 2.63 along a. Over all directions they range from 2.63 to 6.13.", "Debye temperature: 382 K, from a mean speed of 3.34 km/s, which is over the single crystal's directions and weights the slowest waves most.", "Cahill's model gives 0.86 W/(m K) at 300 K for the conductivity that its lattice would have as a glass, which is roughly the least that it could have.", "In rVV10 it is a metal, whose electrons carry and scatter heat, so Slack's estimate is left out."]}, "run_times": {"this_calculation": ["The learned potential PET-OMat, finite-difference Hessian to precondition DFT's relaxation, 2 runs (8 atoms): 7 to 8 s each on 4 vCPUs (Intel Xeon).", "VASP, rVV10 relaxation in a fixed cell for the elastic constants, 2 runs (8 atoms, 13×13×13 k-mesh, 3 steps): 12 to 19 min each on 16 vCPUs (AMD EPYC).", "Together these used 8.2 vCPU-hours."]}}